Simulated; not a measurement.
{"formula": "TiB", "space_group": "Pnma", "property": "relaxed structure and ground state", "method": {"name": "revPBE", "program": "dft", "in_general": "The crystal is relaxed with density functional theory in a plane-wave PAW code, using revPBE, a GGA functional, with spin. DFT starts from a learned potential's guess (PET-MAD or PET-OMat) where that lies near the starting structure, and from the starting structure too where the guess goes far. A few collinear magnetic orders are tried wherever a moment survives, and the relaxation keeps the starting symmetry unless such an order lowers it. All this is at 0 K, for perfectly ordered crystals, without zero-point energy, spin–orbit coupling, a Hubbard U or long-range dispersion forces."}, "values": {"volume_Å3_per_atom": 10.81, "density_g_per_cm3": 4.51, "formation_energy_eV_per_atom": -0.829, "band_gap_eV": 0.0, "magnetic_order": "none"}, "structure": {"cell": {"a": 6.143, "b": 3.067, "c": 4.59}, "sites": [["Ti", "4c", 0.1776, 0.25, 0.1226], ["B", "4c", 0.0299, 0.25, 0.5988]], "relaxed_in": "revPBE", "starting_structure": "a measured one from the Crystallography Open Database", "before_relaxation": {"space_group": "Pnma", "cell": {"a": 6.12, "b": 3.06, "c": 4.56}, "sites": [["Ti", "4c", 0.177, 0.25, 0.123], ["B", "4c", 0.029, 0.25, 0.603]]}}, "measured": ["Measured at an unlisted temperature: a = 6.120 Å, b = 3.060 Å and c = 4.560 Å (Wyckoff, Crystal Structures, volume 1, 1963; COD 9008946). The relaxed volume is 1.3% larger. In the measured cell, the relaxed fractional coordinates put every atom within 0.02 Å of its measured place."], "notes_on_the_results": {"notes": ["Relaxed TiB: space group Pnma, 8 atoms in the primitive cell, 10.81 Å³ per atom, 4.51 g/cm³", "Neighbours: Ti has 7 B at 2.36 to 2.57 Å and 10 Ti at 2.89 to 3.29 Å. B has 2 B at 1.82 Å (115° apart) and 7 Ti at 2.36 to 2.57 Å.", "Formation energy: −0.829 eV per atom, from hcp Ti (space group P6_3/mmc) and α-rhombohedral B (space group R-3m).", "Magnetism: no moments. No lower state came from starting with parallel spins.", "Band gap (revPBE): none, so it is a metal. The density of states at the Fermi level, averaged over about 0.1 eV, is 0.51 per eV per atom."]}, "run_times": {"this_calculation": ["revPBE single point, 5 runs (8 atoms): from 4 s (108 k-points, spin-polarised) to 6 s (1,008 k-points) on 4 vCPUs (AMD EPYC), summing to 24 s.", "revPBE relaxation (8 atoms, 432 k-points, 7 steps): 12 s on 4 vCPUs (AMD EPYC).", "revPBE single point with band energies (8 atoms, 500 k-points, bands at 405 k-points): 8 s on 4 vCPUs (AMD EPYC).", "Together these used 2.9 vCPU-minutes."]}}